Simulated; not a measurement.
{"formula": "In3Ga5O12", "space_group": "Ia-3d", "property": "band gap", "method": {"name": "HSE06, without phonons or spin–orbit coupling, but for the values that name the coupling", "program": "dft", "known_error": "In our tests on 31 oxides and halides of Zn, Cd, Ga, In, Ge, Sn or Sb, HSE06's gap was nearly always narrower than the measured one, by 0.55 eV on average."}, "notes": ["Coordinates of k are in the reciprocal axes of the conventional cell."], "structure": {"cell": {"a": 12.109}, "sites": [["In", "24c", 0.125, 0, 0.25], ["Ga", "16a", 0, 0, 0], ["Ga", "24d", 0.375, 0, 0.25], ["O", "96h", 0.0251, 0.0562, 0.6514]], "relaxed_in": "r²SCAN", "starting_structure": "a calculated one from the Alexandria database"}, "values": {"band_gap_eV": 3.39, "gap_type": "direct", "valence_top_at": "Γ", "conduction_bottom_at": "Γ", "least_direct_gap_eV": 3.39, "band_gap_with_spin_orbit_eV": 3.39}, "ground_state": {"method": "r²SCAN", "program": "dft", "energy_above_hull_meV_per_atom": 44, "band_gap_eV": 2.4, "magnetic_order": "none"}, "notes_on_the_results": {"notes": ["The valence bands are as high at a point near k = (0.25, 0.25, 0), to within 0.01 eV.", "Spin–orbit coupling doesn't change the gap in r²SCAN on this structure, and so is taken not to change HSE06's."]}, "run_times": {"this_property": ["HSE06 single point with band energies (80 atoms, 2×2×2 k-mesh, bands at 2 k-points): 47 s on 32 vCPUs (AMD EPYC).", "r²SCAN+SOC single point with band energies (80 atoms, 3×3×3 k-mesh, with a search for the band edges over many further k-points): 48 s on 16 vCPUs (AMD EPYC).", "Together these used 38 vCPU-minutes.", "Of these, the runs added for a study of the band edges with spin–orbit coupling (methods run: r²SCAN+SOC) used 13 vCPU-minutes.", "A calculation may also rest on runs that weren't added for it."]}}